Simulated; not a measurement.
{"formula": "PbSe0.378S0.622", "space_group": "Fm-3m", "property": "random alloy", "of": {"alloy": "PbSe1-xSx", "x": 0.622}, "method": {"name": "r²SCAN+rVV10 on a special quasirandom cell of 90 atoms, at 0 K and without the entropy of mixing; the gap is HSE06's without spin–orbit coupling, self-consistent on one k-point, plus what a dense mesh adds in the end members, and with degenerate band edges averaged", "program": "The DFT code, and icet 4.0 for the arrangement", "known_error": "In our tests on 56 compounds of Tl, Pb or Bi, HSE06 without spin–orbit coupling missed the measured gap by 0.5 eV on average, and was usually too wide; in 15 alloys, mostly of tetrahedral semiconductors, its bowing was 0.2 eV off on average."}, "notes": ["The distances are means over each shared site's 6 nearest atoms.", "Our list of phases has no other structure of this formula, so none was compared."], "structure": {"cell": {"a": 6.018}, "sites": [["Pb", "4a", 0, 0, 0], [{"Se": 0.378, "S": 0.622}, "4b", 0.5, 0.5, 0.5]], "relaxed_in": "r²SCAN+rVV10", "starting_structure": "one between the relaxed PbSe and PbS, both begun in the structure of PbSe, which is a measured one from the Crystallography Open Database"}, "values": {"band_gap_eV": 0.77, "band_gap_with_spin_orbit_eV": null, "gap_type": "direct", "valence_top_at": "L", "conduction_bottom_at": "L", "bowing_at_this_x_eV": 0.0, "end_members_gaps_in_this_structure_eV": {"PbSe": 0.72, "PbS": 0.8}, "mixing_energy_meV_per_atom": 5.4, "interaction_parameter_eV_per_shared_site": 0.046, "formation_energy_eV_per_atom": -0.665, "density_g_per_cm3": 7.83, "volume_Å3_per_atom": 27.24, "volume_above_vegards_law_percent": 0.1, "mean_nearest_neighbour_distances_Å": {"Pb–Se": 3.05, "Pb–S": 2.99}}, "ground_state": {"method": "r²SCAN+rVV10", "program": "dft", "energy_above_hull_meV_per_atom": 5}, "notes_on_the_results": {"notes": ["The gap with spin–orbit coupling has no value, since the coupling may have inverted r²SCAN+rVV10's bands, whose gap is 0.58 eV without it. Taken as it stands, the coupling's change of −0.50 eV would give 0.27 eV.", "The structure is the supercell's average, in PbSe's symmetry, and the atoms lie up to 0.12 Å from its sites. A learned potential took the relaxation's first steps, and DFT finished it.", "The formation energy is relative to fcc Pb, orthorhombic S₈ and trigonal Se."]}, "run_times": {"this_property": ["r²SCAN+rVV10 single point, 6 runs (2 atoms): from 2 s (6×6×6 k-mesh) to 7 s (360 k-points) on 4 vCPUs, summing to 27 s.", "r²SCAN+rVV10 relaxation, 3 runs (2 atoms): from 7 s (7×7×7 k-mesh, 4 steps) to 11 s (7×7×7 k-mesh, 5 steps) on 4 vCPUs (Intel Xeon), summing to 26 s.", "r²SCAN+rVV10 relaxation (90 atoms, 2×2×2 k-mesh, 5 steps): 21 min on 16 vCPUs (AMD EPYC).", "r²SCAN+rVV10 single point with band energies, 6 runs (2 atoms): from 2 s (7×7×7 k-mesh, bands at 3 k-points) to 4 s (45 k-points, bands at 1 k-point) on 4 vCPUs, summing to 16 s.", "r²SCAN+rVV10 single point with band energies (90 atoms, 1 k-point, bands at 4 k-points): 4.5 min on 16 vCPUs (AMD EPYC).", "r²SCAN+rVV10+SOC single point with band energies, 3 runs (2 atoms): from 7 s (6×6×6 k-mesh, bands at 6 k-points) to 10 s (45 k-points, bands at 1 k-point) on 4 vCPUs, summing to 25 s.", "r²SCAN+rVV10+SOC single point with band energies (90 atoms, 1 k-point, bands at 1 k-point): 23 min on 32 vCPUs (AMD EPYC).", "The learned potential PET-MAD, first guess at the structure, which DFT may not use (2 atoms): 10 s on 4 vCPUs (AMD EPYC).", "The learned potential PET-MAD, relaxations of the shaken end members, with the choice of their supercell (90 atoms): 30 s on 4 vCPUs (Intel Xeon).", "HSE06 single point with band energies, 4 runs (2 atoms, bands at 1 k-point): from 5 s (6×6×6 k-mesh) to 23 s (45 k-points) on 16 vCPUs, summing to 42 s.", "icet and the learned potential PET-MAD, search for a special quasirandom structure, and its relaxation to start DFT from (90 atoms): 41 s on 4 vCPUs (AMD EPYC).", "HSE06 single point with unfolded bands (90 atoms, 1 k-point, bands at 1 k-point): 9.9 min on 32 vCPUs (AMD EPYC).", "Together these used 25 vCPU-hours.", "Of these, the runs added for a random alloy's supercell used 25 vCPU-hours.", "Its runs, timed or not, include those on its pure end members."]}}